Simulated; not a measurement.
{"formula": "Nb3C2", "space_group": "Fddd", "property": "plasma frequency and Fermi velocity", "method": {"name": "r²SCAN", "program": "The DFT code and BoltzTraP2 26.3.1", "known_error": "In our tests on 28 metals, its plasma frequencies missed the measured ones by 13% in the median and were mostly too high, most of all in the magnets Fe and FeSn, at 1.7 and 2.6 times the measured."}, "notes": ["BoltzTraP2 interpolated the bands from 903 irreducible k-points. The sums over the Fermi surface are at 300 K, without spin–orbit coupling. The plasma frequency is Drude's, unscreened. All electrons are taken to have one mean free path λ, which isn't calculated. Correlations that make electrons heavier are left out."], "caution": "The crystal's structure or ground state is in some doubt; see the notes after the results.", "values": {"plasma_frequency_eV": 2.72, "rms_fermi_velocity_1e5_m_per_s": 2.54, "resistivity_times_mean_free_path_1e-16_ohm_m2": 18.6, "lowest_plasma_frequency_eV": 2.17, "highest_plasma_frequency_eV": 3.2, "resistivity_times_mean_free_path_along_best_axis_1e-16_ohm_m2": 13.7, "resistivity_times_mean_free_path_along_worst_axis_1e-16_ohm_m2": 27.1}, "structure": {"origin_choice": 2, "cell": {"a": 6.24, "b": 8.922, "c": 18.857}, "sites": [["Nb", "16e", 0.3701, 0.125, 0.125], ["Nb", "32h", 0.122, 0.3684, 0.2059], ["C", "16g", 0.125, 0.125, 0.0432], ["C", "16g", 0.125, 0.125, 0.374]], "relaxed_in": "r²SCAN", "starting_structure": "a calculated one from the Alexandria database"}, "ground_state": {"method": "r²SCAN", "program": "dft", "energy_above_hull_meV_per_atom": 19, "magnetic_order": "none"}, "notes_on_the_results": {"notes": ["The plasma frequency is 3.20 eV along b, 2.68 along a and 2.17 along c, with a root mean square of 2.72.", "The resistivity times λ is 13.7 × 10⁻¹⁶ Ω m² along b, 19.7 along a and 27.1 along c, with a harmonic mean of 18.6.", "The remaining notes are on the crystal's structure and ground state.", "Learned potentials relaxed some other structures of this formula and put them higher, and DFT didn't calculate them, so one may still be lower."]}, "run_times": {"this_property": ["r²SCAN single point with band energies, 7 runs (20 atoms, 189 k-points): from 15 s (bands at 147 k-points) to 56 s (bands at 903 k-points) on 16 vCPUs (AMD EPYC), summing to 3.1 min.", "BoltzTraP2, band interpolation and Boltzmann transport, 4 runs (20 atoms, 8 bands): from 2 s (60 irreducible k-points) to 6 s (903 irreducible k-points) on 4 vCPUs (Intel Xeon), summing to 14 s.", "Together these used 51 vCPU-minutes."]}}